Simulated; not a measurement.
{"formula": "AgHg2AlS4", "space_group": "I-42m", "property": "point defect", "of": {"defect": "Mg on Al's site"}, "method": {"name": "r²SCAN supercell at one k-point, searched from several starting structures in PBEsol, corrected for its size, and set against HSE06's band edges", "program": "VASP 6.6.1, with our DFT code for the band edges and the permittivity, and pydefect 0.10.1 for the correction", "known_error": "Twenty-four acceptors' levels were 0.26 eV from measured ones on average, and mostly too deep; formation energies were 0.5 eV off for Schottky and Frenkel pairs, nearly all in halides, and a like calculation of neutral oxygen vacancies was 0.8 eV off."}, "notes": ["Charges from +1 to −1 were calculated, in a supercell of 48 atoms whose images lie 10.8 Å apart. There, at one mean-value k-point, away from Γ, VASP relaxed ten defect structures with PBEsol, and then, with r²SCAN, the best at each charge that the defect held. A relaxation stops, often at its first step in the second functional, once it is predicted to gain under 4 meV more in the first or 8 meV in the second, and that gain is counted. One that runs out of steps may have up to 50 meV left. The size correction (after Kumagai and Oba) uses a static permittivity of 12.3 to 17.8 by axis.", "The remaining notes are on the crystal's structure and ground state.", "r²SCAN puts Cu's and Ag's filled d levels too high, so such a compound's gap is typically 0.6 to 1.1 eV too narrow, and can close."], "caution": "Some of these results are doubtful; see the notes after them.", "values": {"host_band_gap_eV": 1.57, "stable_charges": [1, -1], "transition_levels": [{"charges": "+1/-1", "above_valence_band_eV": 0.28, "below_conduction_band_eV": 1.29}], "formation_energy_with_fermi_level_at_valence_band_top_eV": {"+1": 0.92, "0": 1.32, "-1": 1.47}, "formation_energy_with_fermi_level_in_mid_gap_eV": 0.68, "growth_for_these_energies": {"favours_the_defect": "most", "chemical_potentials_from_elements_at_0_K_eV": {"Mg": -3.33, "Al": -3.41}, "in_equilibrium_with": ["the phases into which the crystal would decompose, in its place", "solid HgS from the Materials Project", "solid AgAlS₂ from the Materials Project", "solid AgS₂ (structure by analogy)", "solid MgS from the Materials Project", "solid Ag₂HgS₂ from Alexandria"]}}, "structure": {"cell": {"a": 5.837, "c": 11.056}, "sites": [["Ag", "2a", 0, 0, 0], ["Hg", "4d", 0, 0.5, 0.25], ["Al", "2b", 0, 0, 0.5], ["S", "8i", 0.2283, 0.2283, 0.3865]], "relaxed_in": "r²SCAN", "starting_structure": "a calculated one, made by putting other elements into a structure from the Materials Project or the Crystallography Open Database and relaxing it with the learned potential PET-OMat"}, "ground_state": {"method": "r²SCAN", "program": "our DFT code", "energy_above_hull_meV_per_atom": 22, "magnetic_order": "none"}, "notes_on_the_results": {"notes": ["Aligned by the mean electrostatic potential, HSE06's valence-band top lies 0.49 eV below r²SCAN's, and its conduction-band bottom 0.21 eV above r²SCAN's, whose gap is 0.86 eV with the supercell's settings. These values leave out spin–orbit coupling, which narrows the ground state's gap by 0.03 eV. Unless it is said below, a deep level stays put while those edges move, so its depth changes by that edge's shift.", "The level (+1/−1) takes more than one electron at once (negative U), and there the charge 0 lies 0.13 eV higher.", "At a charge of −1, it has 4 S at 2.40 Å, where Al had 4 S at 2.26 Å. At a charge of +1, it has 4 S at 2.34 to 2.45 Å, where Al had 4 S at 2.26 Å, and lies 0.5 Å off the site, and 2 S atoms have moved 0.8 to 0.9 Å off their sites, and two S have formed a bond of 2.12 Å.", "These energies put the crystal 22 meV per atom above its competing phases of other formulas, which is within the functional's error, so it is taken as level with them, which narrows the chemical potentials' range or fixes them.", "With the Fermi level less than 0.10 eV below the conduction-band bottom its energy is below zero, so it would form until it had pushed the Fermi level back.", "The level (+1/−1) lies inside r²SCAN's own valence band, and would leave the gap if it moved with that edge to HSE06's. This Mg has no valence electron left to give once the defect's charge is −1, so at +1 the further holes are on the host's atoms. Only the nearest neighbours are listed, so longer bonds may be left out."]}, "run_times": {"this_property": ["Our DFT code, HSE06 single point with band energies (8 atoms, 75 k-points, bands at 2 k-points): 39 s on 16 vCPUs (AMD EPYC).", "Our DFT code, r²SCAN single point with band energies (8 atoms, 5×5×5 k-mesh, bands at 4 k-points): 10 s on 4 vCPUs (AMD EPYC).", "Our DFT code, r²SCAN DFPT Γ-point phonons, permittivity and Born charges with their ground state (8 atoms, 147 k-points, 8×8×8 k-mesh for the density and further k-points of its own for the field's response): 38 s on 16 vCPUs (AMD EPYC).", "Our DFT code, r²SCAN DFPT Γ-point phonons with their ground state (8 atoms, 432 k-points): 45 s on 16 vCPUs (AMD EPYC).", "pydefect, finite-size charge corrections, 9 runs: 2 to 5 s each on 4 vCPUs, summing to 25 s.", "Its runs, timed or not, include those on the perfect crystal, and any on an element, but not those behind its hull of competing phases."]}}